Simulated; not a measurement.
{"formula": "MoTe2", "space_group": "R3m", "property": "core-level shift in X-ray photoemission", "of": {"line": "Mo 3d", "reference": "molybdenum, in space group 229"}, "method": {"name": "r²SCAN without spin–orbit coupling, with a core electron taken out of one atom in a supercell of 48 atoms, and the valence electrons relaxed (ΔSCF). Our own script subtracts the reference crystal's result", "program": "VASP 6.6.1, with our DFT code and pydefect 0.10.1 for a charged supercell's images", "known_error": "In our tests on 31 lines of mostly covalent crystals with a gap and no oxygen or halogen, it missed the measured shifts by 0.3 eV on average, usually too high, and by about 0.9 in diamond, AlN and ZnS, while in ionic oxides most shifts were about 1 eV too high."}, "notes": ["The hole leaves the supercell charged. The screening part includes a correction of +0.13 eV for its periodic images, with the electrons' permittivity of 8.6 to 18.9 that our DFT code gives in r²SCAN.", "Counted from the valence band's top, as the known error's measurements of such crystals are too, a shift tells as much of that top as of the atom's charge. Counted from the Fermi level, as most spectra are, the line would lie higher by up to that top's real distance from the conduction band. The top is r²SCAN's, whose error differs between kinds of state, so a small shift between two crystals with unlike tops may be the functional's.", "If the valence band's top is mainly of the p states of Te, spin–orbit coupling would raise it, and the shift with it, by tenths of an eV.", "A positive shift is a higher binding energy than the reference's. The initial-state part is from the level's depth in the ground state, and the screening part is positive where the hole is screened less well than in the reference. Satellites, vibrations and surfaces are left out.", "The level's depth is from the crystal's own cell, and the screening part from two runs of the supercell with the same settings, with the hole and without. There the hole's atom is a species of its own, and the others may have softer PAW files.", "The reference was calculated at its measured structure.", "The remaining notes are on the crystal's structure and ground state.", "Without spin–orbit coupling, a narrow gap in r²SCAN+rVV10 of a compound of Sb, Te, Hg or Tl can be too wide as well as too narrow."], "values": {"binding_energy_from_the_valence_band_top_eV": 227.65, "binding_energy_shift_eV": -0.25, "initial_state_part_eV": -0.19, "screening_part_eV": -0.06, "counted_from": "the valence band's top", "reference_counted_from": "the Fermi level"}, "structure": {"cell": {"a": 3.546, "c": 21.336}, "sites": [["Mo", "3a", 0, 0, 0], ["Te", "3a", 0, 0, 0.2494], ["Te", "3a", 0, 0, 0.4174]], "relaxed_in": "r²SCAN+rVV10", "starting_structure": "a calculated one from the Alexandria database"}, "ground_state": {"method": "r²SCAN+rVV10", "program": "our DFT code", "energy_above_hull_meV_per_atom": 0, "magnetic_order": "none"}, "run_times": {"this_property": ["Our DFT code, r²SCAN DFPT permittivity and Born charges with their ground state (3 atoms, 400 k-points, further k-points of its own for the field's response): 31 s on 4 vCPUs (AMD EPYC).", "pydefect, image-charge correction: 2 s on 4 vCPUs (AMD EPYC).", "Its runs, timed or not, include those on its reference."]}}